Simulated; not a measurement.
{"formula": "CaZn(AsO4)F", "space_group": "C2/c", "property": "lattice thermal conductivity", "of": {"temperature_K": 300}, "method": {"name": "harmonic phonons by finite displacements in r²SCAN", "program": "Our DFT code for the forces and phonopy 4.13 for the interpolation, with our own scripts for the force constants and sums", "known_error": "In our tests of r²SCAN, 11 of 136 crystals with a measured structure had an imaginary mode, and in 7 crystals whose lowest mode was at 20i to 73i cm⁻¹, VASP's lay within 9 cm⁻¹ of it."}, "notes": ["Wavevectors q are in the reciprocal axes of the conventional cell.", "The remaining notes are on the crystal's structure and ground state.", "The gap in r²SCAN is typically 20 to 30% too narrow, by our tests."], "values": {"conductivity_W_per_m_K": null}, "structure": {"cell": {"a": 6.704, "b": 9.008, "c": 7.139, "beta": 113.96}, "sites": [["Ca", "4e", 0, 0.3359, 0.25], ["Zn", "4a", 0, 0, 0], ["As", "4e", 0, 0.6801, 0.25], ["O", "8f", 0.1165, 0.2155, 0.6241], ["O", "8f", 0.1771, 0.4369, 0.9255], ["F", "4e", 0, 0.0888, 0.25]], "relaxed_in": "r²SCAN", "starting_structure": "a calculated one from the Open Quantum Materials Database"}, "ground_state": {"method": "r²SCAN", "program": "our DFT code", "energy_above_hull_meV_per_atom": 11, "magnetic_order": "none"}, "notes_on_the_results": {"notes": ["No conductivity was calculated, since the Boltzmann equation needs every phonon to be real.", "There are imaginary modes at 1 of the 7 wavevectors that were calculated. The lowest calculated mode is 13i cm⁻¹ at q = (0, 1/2, 0). It has 64% of its kinetic energy on Ca and 18% on O, and moves the atoms mostly along c. Ca moves furthest. So the crystal would probably distort at 0 K, unless zero-point motion prevents it. Heat can make such a structure stable, which harmonic phonons can't show. The interpolation between the waves goes down to 30i cm⁻¹, which may be its own error."]}, "run_times": {"this_property": ["Our DFT code, r²SCAN single point, 32 runs (16 atoms): from 10 s (48 k-points) to 23 s (4×4×4 k-mesh) on 4 vCPUs (AMD EPYC), summing to 9.0 min.", "Our DFT code, r²SCAN single point, 104 runs: from 9 s (32 atoms, 32 k-points) to 24 s (64 atoms, 12 k-points) on 16 vCPUs (AMD EPYC), summing to 23 min.", "Our DFT code, r²SCAN DFPT permittivity and Born charges with their ground state (16 atoms, 48 k-points, further k-points of its own for the field's response): 15 s on 16 vCPUs (AMD EPYC).", "phonopy, phonon spectrum and thermal properties from given force constants (16 atoms): 5 s on 4 vCPUs (AMD EPYC).", "phonopy, phonon density of states from given force constants (16 atoms): 3 s on 4 vCPUs (AMD EPYC).", "Together these used 6.9 vCPU-hours."]}}